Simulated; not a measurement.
{"formula": "La8PtSe4S3", "space_group": "R-3m", "property": "band gap", "method": {"name": "HSE06, without phonons or spin–orbit coupling", "program": "dft", "known_error": "In our tests HSE06 closed several narrow gaps, of up to 0.3 eV, and an optical one of 0.75 eV. A zero can also be false where the real crystal has a lower symmetry."}, "notes": ["The calculation keeps the crystal's symmetry, so it could miss a gap that needs orbitals or charges to order, or atoms to pair."], "structure": {"cell": {"a": 8.463, "c": 20.982}, "sites": [["La", "6c", 0, 0, 0.255], ["La", "18h", 0.167, 0.833, 0.5876], ["Pt", "3a", 0, 0, 0], ["Se", "3b", 0, 0, 0.5], ["Se", "9d", 0.5, 0, 0.5], ["S", "9e", 0.5, 0, 0]], "relaxed_in": "r²SCAN+rVV10", "starting_structure": "a calculated one from the Alexandria database"}, "values": {"band_gap_eV": 0.0, "band_gap_with_spin_orbit_eV": null}, "ground_state": {"method": "r²SCAN+rVV10", "program": "dft", "energy_above_hull_meV_per_atom": 10, "band_gap_eV": 0.0, "band_gap_with_spin_orbit_eV": 0.0, "magnetic_order": "none"}, "notes_on_the_results": {"notes": ["HSE06 with spin–orbit coupling wasn't run, since so plain a metal would have no gap with it either."]}, "run_times": {"this_property": ["HSE06 single point with band energies (16 atoms, 50 k-points, bands at 7 k-points): 83 s on 16 vCPUs (AMD EPYC).", "HSE06 single point (16 atoms, 50 k-points): 43 s on 16 vCPUs (AMD EPYC).", "Together these used 34 vCPU-minutes."]}}